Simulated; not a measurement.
{"formula": "Cu2AsF6", "space_group": "C2/c", "property": "relaxed structure and formation energy", "method": {"name": "r²SCAN+rVV10", "program": "dft", "known_error": "On layered crystals in our tests, it missed measured formation enthalpies by 0.08 eV per atom and volumes by 1.9% on average; but in 131 F-rich crystals, r²SCAN+rVV10, mostly without a U, made every volume smaller than the measured one, by 6% on average. Its competing phases and elements may have used any of our builds. Put on one zero, their energies agreed within 0.13 meV per atom in nine of ten, but about one magnetic run in fifty ended in another state."}, "notes": ["The hull is built from a list of measured and predicted phases of these elements, in the same method. Most of those were relaxed by a learned potential and then loosely by DFT, which in a few left the potential's cell as it was.", "In our tests the cohesive energies of 22 transition metals missed by 0.4 eV per atom on average, and a compound carries its elements' errors in proportion.", "The states at the Fermi level are averaged over about 0.1 eV.", "A label such as F1 counts that element's sites, in the structure's order.", "The formation energy is relative to fcc Cu, grey As and F₂ molecules.", "Our list of phases has no other structure of this formula, so none was compared.", "Without a U, r²SCAN+rVV10 can turn an insulating oxide or halide with moments into a metal.", "r²SCAN+rVV10 can give a metal moments that are too large, or that the real one lacks, and can choose the wrong order."], "caution": "Some of these results are doubtful; see the notes after them.", "values": {"formation_energy_eV_per_atom": -1.81, "energy_above_hull_meV_per_atom": 137, "cohesive_energy_eV_per_atom": 3.66, "band_gap_eV": 0.0, "states_at_fermi_level_per_eV_per_atom": 0.23, "unenhanced_sommerfeld_coefficient_mJ_per_K2_per_mol_of_atoms": 0.55, "density_g_per_cm3": 4.4, "volume_Å3_per_atom": 13.25, "magnetic_order": "ferromagnetic", "kind_of_order_is_decided_in_this_method": false, "net_moment_μB_per_formula_unit": 1.0, "dimensions_of_bonding": 3, "is_polar": false, "nearest_neighbours_Å": {"As–F": 1.74, "Cu–F": 1.91}, "neighbours": {"Cu": "6 F at 1.91 to 2.44 Å [CuF₆ octahedron, uneven bonds, angles 82 to 98°]", "As": "4 F (2 at 1.74 and 2 at 1.96 Å, the nearest two 91° apart)", "F1": "1 As at 1.74 Å and 1 Cu at 2.33 Å (As–F–Cu 141°)", "F2": "4 Cu (3 at 1.97 to 2.13 and 1 at 2.44 Å)", "F3": "1 Cu at 1.91 Å and 1 As at 1.96 Å (Cu–F–As 142°)"}, "shortest_distances_of_other_pairs_Å": {"Cu–Cu": 3.0}, "lowest_mixture_of_other_formulas": [{"formula": "CuF2", "space_group": "P2_1/c", "share_of_atoms": 0.5, "formation_energy_eV_per_atom": -1.855, "structure_is_from": "the Materials Project"}, {"formula": "AsF3", "space_group": "Pna2_1", "share_of_atoms": 0.444, "formation_energy_eV_per_atom": -2.296, "structure_is_from": "the Materials Project"}, {"formula": "Cu", "share_of_atoms": 0.056}], "energy_above_that_mixture_meV_per_atom": 137}, "structure": {"cell": {"a": 10.025, "b": 12.371, "c": 4.227, "beta": 114.47}, "sites": [["Cu", "8f", 0.1173, 0.1036, 0.1137], ["As", "4e", 0, 0.389, 0.25], ["F", "8f", 0.0847, 0.2901, 0.1051], ["F", "8f", 0.0979, 0.0928, 0.5958], ["F", "8f", 0.1737, 0.3863, 0.6924]], "relaxed_in": "r²SCAN+rVV10", "before_relaxation": {"source": "a calculated one from the Alexandria database", "space_group": "C2/c", "cell": {"a": 10.066, "b": 12.911, "c": 4.328, "beta": 113.83}, "sites": [["Cu", "8f", 0.1188, 0.1033, 0.1106], ["As", "4e", 0, 0.3866, 0.25], ["F", "8f", 0.0904, 0.29, 0.1155], ["F", "8f", 0.095, 0.0936, 0.5905], ["F", "8f", 0.1715, 0.3945, 0.6958]]}}, "notes_on_the_results": {"notes": ["DFT reaches this structure both by itself and after a learned potential has taken the relaxation's first steps. No distortion of lower symmetry was looked for, except any that an order of spins or orbitals brings, so the crystal may be unstable against one.", "Through its 6 F, Cu shares edges with 5 Cu, and corners with 2 Cu (Cu–F–Cu 168°) and 2 As. Through its 4 F, As shares corners with 4 Cu.", "The strongest bonds, judged by their lengths, form a three-dimensional network, which would be layers without the Cu–F bonds of 2.44 Å or more.", "The magnetic order is undecided, since the lowest states are too close to rank with confidence.", "It has no gap, as the valence and conduction bands overlap, by at least 0.62 eV."]}, "run_times": {"relaxation_and_ground_state": ["The learned potential PET-MAD, first guess at the structure, which DFT may not use (18 atoms): 10 s on 4 vCPUs (AMD EPYC).", "r²SCAN+rVV10 single point, 18 runs: from 7 s (18 atoms, 135 k-points, light settings) to 31 s (36 atoms, 72 k-points, spin-polarised, light settings) on 16 vCPUs, summing to 5.5 min.", "r²SCAN+rVV10 relaxation, 5 runs (spin-polarised): from 23 s (18 atoms, 72 k-points, 7 steps) to 1.7 min (18 atoms, 384 k-points, 5 steps) on 16 vCPUs (AMD EPYC), summing to 4.8 min.", "r²SCAN+rVV10 single point with band energies, 5 runs (18 atoms, 384 k-points, spin-polarised): from 27 s (bands at 15 k-points) to 49 s (bands at 276 k-points) on 16 vCPUs (AMD EPYC), summing to 3.2 min.", "Together these used 3.6 vCPU-hours."]}}